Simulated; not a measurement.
{"formula": "NdIrSi", "space_group": "P2_13", "property": "surface energy and work function", "of": {"face": "(1 1 0)", "termination": "half a plane of Nd, with NdIrSi at 1.13 Å beneath it as cut"}, "method": {"name": "r²SCAN on a slab", "program": "our DFT code", "known_error": "In our r²SCAN tests, work functions were 0.2 eV too low on average and up to 0.7 (37 faces of 16 crystals), and five elements' mean surface energies within 21% of measurement; compounds' are untested."}, "notes": ["The surface stress is rough: in our test on one face of a metal, it went from 0.8 to 1.9 N/m with the mesh and the thickness.", "The cut leaves half of one plane on each side, and a face that ends in a whole plane can have very different values.", "The slab is bare and stoichiometric. A learned potential (PET-OMat) chose its cut and starting positions, from which r²SCAN relaxed it, with its middle held. A reconstruction may have been missed, and no other thickness was tried.", "The values leave out spin–orbit coupling.", "The remaining notes are on the crystal's structure and ground state.", "Nd is calculated as trivalent, with its 4f electrons held in the core, so their moment and levels are left out. Its PAW file is pslibrary's, regenerated with an added f projector that was set by agreement with VASP.", "The ground state's values with spin–orbit coupling are our DFT code's without it, plus the changes that VASP finds in r²SCAN, since our DFT code can't add it with our PAW files that hold 4f electrons in the core."], "caution": "The crystal's structure or ground state is in some doubt; see the notes after the results.", "values": {"surface_energy_J_per_m2": 1.52, "work_function_eV": 2.68, "tensile_surface_stress_averaged_over_directions_N_per_m": 1.1, "outer_atoms_move_out_from_slab_middle_A": {"Nd": -0.38}}, "structure": {"cell": {"a": 6.332}, "sites": [["Nd", "4a", 0.1235, 0.1235, 0.1235], ["Ir", "4a", 0.4312, 0.4312, 0.4312], ["Si", "4a", 0.8374, 0.8374, 0.8374]], "relaxed_in": "r²SCAN", "starting_structure": "a calculated one from the Materials Project", "slab": {"atoms": 36, "thickness_A": 13.4, "surface_cell": {"a": 6.33, "b": 8.96, "gamma": 90.0}}}, "ground_state": {"method": "r²SCAN", "program": "our DFT code", "energy_above_hull_meV_per_atom": 0, "magnetic_order_without_4f_moments": "none"}, "notes_on_the_results": {"notes": ["The cut breaks 14.1 Nd–Nd (3.88 Å), 14.1 Nd–Si (3.14 to 3.23 Å), 7.1 Nd–Ir (3.09 Å) and 3.5 Ir–Si (2.32 Å) bonds per nm², for the two new faces together.", "Another cut of this face gives 1.59 J/m², as the mean of its two sides.", "The remaining notes are on the crystal's structure and ground state.", "Learned potentials relaxed some other structures of this formula and put them higher, and DFT didn't calculate them, so one may still be lower."]}, "run_times": {"this_property": ["The learned potential PET-OMat, first guess at the structure, which DFT may not use (12 atoms): 11 s on 4 vCPUs (AMD EPYC).", "The learned potential PET-OMat, screening and relaxations of candidate slabs, 3 runs (at most 112 atoms): from 51 s (1 face) to 5.2 min (8 faces) on 16 vCPUs (AMD EPYC), summing to 7.7 min.", "Our DFT code, r²SCAN relaxation in a fixed cell, 6 runs (cell with vacuum): from 48 s (24 atoms, 36 k-points, 6 steps) to 3.0 min (36 atoms, 30 k-points, 10 steps) on 16 vCPUs (AMD EPYC), summing to 7.7 min.", "Our DFT code, r²SCAN single point, 9 runs: from 29 s (12 atoms, 945 k-points) to 87 s (36 atoms, 63 k-points, cell with vacuum) on 16 vCPUs, summing to 7.6 min.", "Together these used 6.2 vCPU-hours.", "These runs were for 6 cuts of its faces together."]}}